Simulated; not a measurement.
{"formula": "SmMn6Sn6", "space_group": "P6/mmm", "property": "electric field gradients and quadrupole couplings", "method": {"name": "r²SCAN", "program": "our DFT code", "known_error": "In our tests on 74 crystals, none a known magnet or with a U, 83 quadrupole couplings lay typically 10% from the measured ones, but small ones can be far off, and in four salts with nearly degenerate d orbitals Fe's Mössbauer splittings were mostly 1.6 to 3 times too large."}, "notes": ["The gradients are for atoms at rest. Vzz is the tensor's principal value of largest size. A coupling is the size of eQVzz/h, for the isotope's tabulated quadrupole moment Q (Stone, IAEA, INDC(NDS)-0833, 2021). A site's number counts its element's sites in the structure's order.", "Spin–orbit coupling is left out, which can move the gradients at and beside Sn. In our tests it moved some heavy elements' by next to nothing, and Bi's in Bi₂Se₃ by over half.", "The gradients are those of the magnetic state, whose order, uneven filling of the orbitals or slight distortion can give a site a gradient or an asymmetry that the structure's symmetry forbids. Where it makes a site's atoms differ, the largest is given. An NQR line leaves out the hyperfine field of that order, which would split it.", "In our tests on five metals of lanthanides with 4f in the core, each relaxed in both codes, our DFT code's and VASP's gradients at atoms other than the lanthanide and Pt differed by up to a quarter, and small ones and their asymmetries by more.", "Any hyperfine field from the 4f moments of Sm is left out.", "The remaining notes are on the crystal's structure and ground state.", "Sm is calculated as trivalent, with its 4f electrons held in the core, so their moment and levels are left out. Its PAW file is pslibrary's, regenerated with an added f projector that was set by agreement with VASP.", "The ground state's values with spin–orbit coupling are our DFT code's without it, plus the changes that VASP finds in r²SCAN, since our DFT code can't add it with our PAW files that hold 4f electrons in the core.", "r²SCAN can give a metal moments that are too large, or that the real one lacks, and can choose the wrong order.", "r²SCAN's large moments on Mn made several metals' volumes over 5% too large in our tests."], "caution": "Some of these results are doubtful; see the notes after them.", "structure": {"cell": {"a": 5.715, "c": 9.17}, "sites": [["Sm", "1a", 0, 0, 0], ["Mn", "6i", 0.5, 0, 0.2472], ["Sn", "2c", "1/3", "2/3", 0], ["Sn", "2d", "1/3", "2/3", 0.5], ["Sn", "2e", 0, 0, 0.3374]], "relaxed_in": "r²SCAN", "starting_structure": "a calculated one from the Materials Project"}, "values": {"sites": {"Sm": {"Vzz_1e21_V_per_m2": null}, "Mn": {"Vzz_1e21_V_per_m2": -2.19, "asymmetry": 0.02, "Vzz_axis": "at right angles to c", "isotope": "55Mn", "quadrupole_coupling_size_MHz": 17.5, "highest_NQR_line_MHz": 5.25}, "Sn1": {"Vzz_1e21_V_per_m2": -9.79, "asymmetry": 0.0}, "Sn2": {"Vzz_1e21_V_per_m2": -18.0, "asymmetry": 0.0}, "Sn3": {"Vzz_1e21_V_per_m2": -3.86, "asymmetry": 0.0}}}, "ground_state": {"method": "r²SCAN", "program": "our DFT code", "energy_above_hull_meV_per_atom": 7, "magnetic_order_without_4f_moments": "ferromagnetic", "kind_of_order_is_decided_in_this_method": false}, "notes_on_the_results": {"notes": ["In 10²¹ V/m², Vzz comes out as −2.57 (asymmetry 0.00) at Sm. That isn't given as a value, since the 4f electrons are frozen as a round shell, which leaves out their own gradient.", "Among the atoms of Mn, Vzz lies along 3 different directions.", "By Löwdin's projections, Mn's d orbitals hold 5.65 electrons, and dxy + dx²−y² − (dxz + dyz)/2 − dz² is −0.03, with z along the axis of Vzz. These counts move charge from anions to cations, so they compare only between sites with like neighbours, and to about 0.03 electron. A positive imbalance makes Vzz more positive, but uneven p orbitals, which aren't counted, often outweigh it.", "At Sn1, Sn2 and Sn3, a coarser mesh of k-points may change the gradient by up to a quarter, or by 0.04 × 10²¹ V/m² where it is small.", "The remaining notes are on the crystal's structure and ground state.", "The magnetic order is undecided, since the lowest states are too close to rank with confidence."]}, "run_times": {"this_property": ["Our DFT code, r²SCAN single point with electric field gradients, 2 runs (13 atoms, spin-polarised): 31 s (486 k-points) and 35 s (847 k-points) on 16 vCPUs (AMD EPYC).", "Our DFT code, r²SCAN single point (13 atoms, 600 k-points, spin-polarised): 53 s on 16 vCPUs (AMD EPYC).", "Together these used 32 vCPU-minutes."]}}